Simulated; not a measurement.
{"formula": "MnRh2Ir", "space_group": "I4/mmm", "property": "altermagnetism and spin splitting", "method": {"name": "r²SCAN", "program": "our DFT code", "known_error": "Its classing of a given order agreed with a second analysis for all 137 antiferromagnets in our tests, so it is as sure as the calculated order and structure."}, "notes": ["The values leave out spin–orbit coupling.", "The remaining notes are on the crystal's structure and ground state.", "r²SCAN can give a metal moments that are too large, or that the real one lacks, and can choose the wrong order."], "structure": {"cell": {"a": 3.798, "c": 7.654}, "sites": [["Mn", "2a", 0, 0, 0], ["Rh", "4d", 0, 0.5, 0.25], ["Ir", "2b", 0, 0, 0.5]], "relaxed_in": "r²SCAN", "starting_structure": "a calculated one from the Alexandria database"}, "values": {"is_altermagnet": false, "largest_spin_moment_within_a_sphere_μB": 3.73}, "ground_state": {"method": "r²SCAN", "program": "our DFT code", "energy_above_hull_meV_per_atom": 2, "magnetic_order": "antiferromagnetic"}, "repeats": [{"of": "an analysis of altermagnetism", "report": ["VASP calculated it again in r²SCAN, from its magnetic order and with no atom moved. The largest moment in an atom's sphere is 3.74 μB, where it was 3.73.", "Spin symmetry: it isn't an altermagnet, since a translation takes one spin's atoms to the other's, which makes the two spins' bands the same at every k-point. None of the orders that the ground state searched is one.", "VASP made no search of its own for magnetic orders."], "run_times": {"this_calculation": ["VASP, r²SCAN single point (8 atoms, 75 k-points, spin-polarised, light settings): 1.9 min on 4 vCPUs (AMD EPYC).", "VASP, r²SCAN single point (8 atoms, 432 k-points, spin-polarised): 4.6 min on 16 vCPUs (AMD EPYC).", "Together these used 81 vCPU-minutes."]}}], "notes_on_the_results": {"notes": ["In the calculated order, spins are parallel out to 3.80 Å, and opposed in all of the Mn–Mn pairs at 4.68 Å and in none at 5.37 Å. The real crystal's pattern can be another.", "It isn't an altermagnet, since a translation takes one spin's atoms to the other's, which makes the two spins' bands the same at every k-point. None of the orders that were searched is one."]}}